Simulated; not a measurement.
{"formula": "Mg(ClO4)2·4H2O", "space_group": "C2/m", "property": "effective masses", "method": {"name": "r²SCAN+rVV10 without spin–orbit coupling or phonons, as the bare bands' conductivity masses, averaged over each edge's carriers at 300 K", "program": "The DFT code and BoltzTraP2 26.3.1"}, "notes": ["A carrier's mass is the harmonic mean over directions.", "The distance to the next band is the least at one k-point, among the states within 0.1 eV of the edge.", "The remaining notes are on the crystal's structure and ground state.", "In a crystal of molecules, the gap in r²SCAN+rVV10 was typically 35 to 45% narrower than by G₀W₀ in our tests."], "caution": "Some of these results are doubtful; see the notes after them.", "values": {"electron_mass_mₑ": 0.58, "electron_masses_by_direction_mₑ": {"along b": 0.52, "normal to the ab plane": 0.6, "along a": 0.62}, "electron_density_of_states_mass_mₑ": 0.57, "effective_density_of_conduction_states_at_300_K_per_cm3": 1.1e+19, "conduction_bottom_at": "Γ", "distance_to_the_next_conduction_band_eV": 1.49, "hole_mass_mₑ": 6.2, "hole_masses_by_direction_mₑ": {"along b": 4.3, "at 7° from [10−1]": 5.3, "at 26° from [101]": 16}, "hole_density_of_states_mass_mₑ": 5.6, "effective_density_of_valence_states_at_300_K_per_cm3": 3.4e+20, "valence_top_at": "Γ", "distance_to_the_next_valence_band_eV": 0.05}, "structure": {"cell": {"a": 10.872, "b": 7.788, "c": 6.059, "beta": 112.23}, "sites": [["Mg", "2a", 0, 0, 0], ["H", "8j", 0.0483, 0.3303, 0.1342], ["H", "8j", 0.1513, 0.1, 0.7568], ["Cl", "4i", 0.3013, 0, 0.4049], ["O", "4g", 0, 0.2567, 0], ["O", "4i", 0.1268, 0, 0.8252], ["O", "4i", 0.1568, 0, 0.3382], ["O", "4i", 0.3588, 0, 0.6654], ["O", "8j", 0.1587, 0.3483, 0.6836]], "relaxed_in": "r²SCAN+rVV10", "starting_structure": "a measured one from the Crystallography Open Database"}, "ground_state": {"method": "r²SCAN+rVV10", "program": "dft", "energy_above_hull_meV_per_atom": 36, "magnetic_order": "none"}, "notes_on_the_results": {"notes": ["The remaining notes are on the crystal's structure and ground state.", "Its volume ends 6% smaller than in the measured structure from which it began. The calculation leaves out thermal and zero-point expansion."], "on_the_method": {"known_error": "We have no test on crystals of molecules or on bands as narrow as its holes', whose masses depend strongly on the functional, and whose real carriers often hop as small polarons."}}, "run_times": {"this_property": ["r²SCAN+rVV10 single point with band energies, 5 runs (23 atoms, 36 k-points): from 7 s (bands at 66 k-points) to 13 s (bands at 286 k-points) on 16 vCPUs (AMD EPYC), summing to 50 s.", "BoltzTraP2, band interpolation and Boltzmann transport (23 atoms, 7 bands, 487 irreducible k-points): 8 s on 4 vCPUs (AMD EPYC).", "Together these used 14 vCPU-minutes."]}}